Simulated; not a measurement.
{"formula": "NbVSb4", "space_group": "Cm", "property": "relaxed structure and formation energy", "method": {"name": "r²SCAN", "program": "dft", "known_error": "On magnetic metals in our tests, it missed measured formation enthalpies by 0.08 eV per atom and volumes by 2% on average. Its competing phases and elements may have used any of our builds. Put on one zero, their energies agreed within 0.13 meV per atom in nine of ten, but about one magnetic run in fifty ended in another state."}, "notes": ["A learned potential took the relaxation's first steps, and DFT finished it. No distortion of lower symmetry was looked for, except any that an order of spins or orbitals brings, so the crystal may be unstable against one.", "The values with spin–orbit coupling rest on a further run, with no atom moved and the spins started along c. All the others leave it out.", "The hull is built from a list of measured and predicted phases of these elements, in the same method. Most of those were relaxed by a learned potential and then loosely by DFT, which in a few left the potential's cell as it was.", "In our tests the cohesive energies of 22 transition metals missed by 0.4 eV per atom on average, and a compound carries its elements' errors in proportion.", "The states at the Fermi level are averaged over about 0.1 eV.", "A label such as Sb1 counts that element's sites, in the structure's order.", "The formation energy is relative to bcc Nb, bcc V and rhombohedral Sb.", "Our list of phases has no other structure of this formula, so none was compared."], "caution": "Some of these results are doubtful; see the notes after them.", "structure": {"cell": {"a": 10.166, "b": 3.645, "c": 8.241, "beta": 120.5}, "sites": [["Nb", "2a", 0, 0, 0], ["V", "2a", 0.3013, 0, 0.3797], ["Sb", "2a", 0.2962, 0, 0.7198], ["Sb", "2a", 0.5587, 0, 0.304], ["Sb", "2a", 0.7493, 0, 0.0869], ["Sb", "2a", 0.9929, 0, 0.6412]], "relaxed_in": "r²SCAN", "before_relaxation": {"source": "a calculated one from the Open Quantum Materials Database", "space_group": "Cm", "cell": {"a": 10.238, "b": 3.64, "c": 8.256, "beta": 120.45}, "sites": [["Nb", "2a", 0, 0, 0], ["V", "2a", 0.3004, 0, 0.3779], ["Sb", "2a", 0.2961, 0, 0.7192], ["Sb", "2a", 0.559, 0, 0.3067], ["Sb", "2a", 0.7484, 0, 0.0836], ["Sb", "2a", 0.9928, 0, 0.6396]]}}, "values": {"formation_energy_eV_per_atom": -0.205, "energy_above_hull_meV_per_atom": 51, "cohesive_energy_eV_per_atom": 3.75, "band_gap_eV": 0.0, "states_at_fermi_level_per_eV_per_atom": 0.16, "unenhanced_sommerfeld_coefficient_mJ_per_K2_per_mol_of_atoms": 0.37, "density_g_per_cm3": 7.96, "volume_Å3_per_atom": 21.93, "magnetic_order": "antiferromagnetic", "kind_of_order_is_decided_in_this_method": false, "net_moment_μB_per_formula_unit": 0.0, "formation_energy_with_spin_orbit_eV_per_atom": -0.203, "band_gap_with_spin_orbit_eV": 0.0, "states_at_fermi_level_with_spin_orbit_per_eV_per_atom": 0.16, "dimensions_of_bonding": 3, "is_polar": true, "nearest_neighbours_Å": {"V–Sb": 2.74, "Sb–Sb": 2.81, "Nb–Sb": 2.84}, "neighbours": {"Nb": "8 Sb at 2.84 to 2.98 Å and 1 V at 3.07 Å", "V": "8 Sb at 2.74 to 2.98 Å and 1 Nb at 3.07 Å", "Sb1": "3 Sb (1 at 2.81 and 2 at 3.01 Å), 1 V at 2.83 Å and 2 Nb at 2.84 Å", "Sb2": "3 V (2 at 2.87 and 1 at 2.98 Å), 2 Nb at 2.90 Å and 3 Sb (1 at 3.24 and 2 at 3.27 Å)", "Sb3": "2 V at 2.85 Å, 3 Nb (2 at 2.90 and 1 at 2.98 Å) and 3 Sb (1 at 3.24 and 2 at 3.27 Å)", "Sb4": "2 V at 2.74 Å, 3 Sb (1 at 2.81 and 2 at 3.01 Å) and 1 Nb at 2.92 Å"}, "shortest_distances_of_other_pairs_Å": {"Nb–Nb": 3.65, "V–V": 3.65}, "lowest_mixture_of_other_formulas": [{"formula": "NbSb2", "space_group": "C2/m", "share_of_atoms": 0.5, "formation_energy_eV_per_atom": -0.319, "structure_is_from": "the Materials Project"}, {"formula": "V3Sb4", "space_group": "C2/m", "share_of_atoms": 0.389, "formation_energy_eV_per_atom": -0.247, "structure_is_from": "Alexandria"}, {"formula": "Sb", "share_of_atoms": 0.111}], "energy_above_that_mixture_meV_per_atom": 51}, "notes_on_the_results": {"notes": ["The relaxed crystal is itself among the listed phases, one from OQMD.", "The magnetic order is undecided, since the lowest states are too close to rank with confidence. Only some starts reach its moments, and DFT often gives such a metal moments that the real one lacks, so this one's may not be real.", "It has no gap, as the valence and conduction bands overlap, by at least 0.24 eV.", "With spin–orbit coupling it has no gap, as the valence and conduction bands overlap by at least 0.22 eV. Without it there is none, as they overlap by at least 0.24 eV. The two overlaps come from different k-points, so a change in them needn't all be the coupling's."]}, "run_times": {"relaxation_and_ground_state": ["The learned potential PET-OMat, first guess at the structure, which DFT may not use (6 atoms): 10 s on 4 vCPUs (AMD EPYC).", "r²SCAN single point, 6 runs (6 atoms): from 12 s (81 k-points, spin-polarised) to 32 s (756 k-points) on 4 vCPUs (AMD EPYC), summing to 1.7 min.", "r²SCAN single point, 10 runs: from 10 s (6 atoms, 384 k-points, spin-polarised, light settings) to 2.2 min (24 atoms, 120 k-points, spin-polarised, light settings) on 16 vCPUs (AMD EPYC), summing to 6.1 min.", "r²SCAN relaxation, 2 runs (6 atoms, 300 k-points): 9 s (2 steps) and 10 s (6 steps) on 16 vCPUs (AMD EPYC).", "r²SCAN single point with band energies, 2 runs (12 atoms, 432 k-points, spin-polarised): 68 s (bands at 37 k-points) and 2.4 min (bands at 466 k-points) on 16 vCPUs (AMD EPYC).", "r²SCAN single point with density of states (12 atoms, 96 k-points, 768-point k-mesh for the density of states, spin-polarised): 55 s on 16 vCPUs (AMD EPYC).", "r²SCAN+SOC single point with density of states (12 atoms, 96 k-points, 768-point k-mesh for the density of states): 3.6 min on 16 vCPUs (AMD EPYC).", "r²SCAN+SOC single point with band energies (12 atoms, 96 k-points, bands at 15 k-points): 1.7 min on 16 vCPUs (AMD EPYC).", "Together these used 4.4 vCPU-hours."]}}